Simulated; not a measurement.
{"material": "amorphous Ni₆₃Ir₂₈P₉", "nominal_atomic_percent": {"Ir": 28.0, "Ni": 63.0, "P": 9.0}, "how_its_cells_were_made": "The learned potential PET-MAD-S 1.6 cooled 6 melts of about 100 atoms (starting temperature 1800 to 2200 K) at 20 to 24 K/ps, with its pressure corrected to DFT's, to 45% of their starting temperature, and then to 300 K in a few ps. VASP, in r²SCAN at one k-point, without spin, then relaxed each glass's atoms and volume at 0 K. So fast a quench leaves more disorder than a real glass has, and the composition may really crystallise or unmix.", "cells": 6, "density": {"method": "The volume that VASP's r²SCAN gave after the learned potential's quench.", "known_error": "Against 31 measured amorphous metals it was 3% high on average, and its root-mean-square error in a change was 9%.", "g_per_cm3": 13.1}, "resistivity": {"method": "Calculated by the Kubo–Greenwood formula, in r²SCAN without spin, by our plane-wave PAW DFT code, at 500 eV on a shifted 3×3×3 mesh. The formula's delta function is broadened to a half-width of 0.1 eV at 1/e of its height. The cells' conductivities are averaged over the axes and then over the cells. The structure is VASP's relaxed one, with no thermal motion, so the temperature enters only by the Fermi function. Spin–orbit coupling, localisation beyond the cell, and a real sample's impurities, voids and surfaces are left out.", "known_error": "It narrowly missed our bar on 93 measured amorphous metals with under 40% of Mn, Fe and Co. It was about 10% low on average, and the root-mean-square error of the logarithm was 26% (32% among films), against 53% for one constant. By a split made afterwards, the 71 that are based on transition metals give 21% against 28%, with 83% of clearly different pairs in the right order, where our bar is 85%. All ten that measure over 300 µΩ cm came out at 0.4 to 0.7 of that. Only one of the 93 held nitrogen, and none was a boride or phosphide of an early transition metal.", "numerical_tests": "In tests on other cells, a 4×4×4 mesh moved seven resistivities by −2 to +7%. In PBEsol, 200 atoms moved three glasses' by about 1%, and raised a better conductor's by 19%. Our own sum on VASP's matrix elements agreed within 3% in three cells, in r²SCAN and PBEsol.", "cautions": ["Some of these results are doubtful; see the notes after them."], "at_300_k_microohm_cm": 99.5, "its_standard_error_over_the_cells": 2.0, "by_cell_microohm_cm": {"1": 99.2, "2": 101.0, "3": 107.0, "4": 96.3, "5": 95.8, "6": 98.9}, "at_other_broadenings_microohm_cm": {"0.05 eV": 100.0, "0.2 eV": 97.9, "0.4 eV": 97.8}, "notes_on_the_results": {"cautions": ["In cell 5, Bragg reflections are stronger than in most of our glasses, and such partial order can lower the resistivity.", "Among the 16 checked alloys that were calculated at under 100 µΩ cm, one constant did nearly as well as this method (27% against 24%), and so good a conductor can need a larger cell."]}}, "thermal_conductivity": {"method": "The electrons' part is from the same Kubo–Greenwood sums, in r²SCAN without spin, by our plane-wave PAW DFT code. The vibrations' part is by the harmonic theory of Allen and Feldman, in r²SCAN without spin, by our plane-wave PAW DFT code. That relaxed the atoms of cells 1 and 2 again, and found the force constants by perturbation theory, at 500 eV and Γ with the levels smeared by 0.2 eV. They were interpolated to 4×4×4 wavevectors, and the theory's delta function was given a standard deviation of 0.56 to 0.6 meV. The structure is frozen at every temperature. Anharmonicity and the long free paths of sound waves are left out.", "known_error": "It failed our check on 17 totals from laboratories, with a root-mean-square error of the logarithm of 44%, against 42% for a guess from one resistivity for all. Without one paper's three Fe–Sn films, whose values are indirect, those are 27 and 39%. By a split made afterwards, the seven non-magnetic ones, all bulk glasses of Zr or Pd, give 9 and 15%, but are too few to judge by. The electrons' part has the resistivity's error. In five non-magnetic glasses the vibrations' part was 0.4 to 0.8 of what the measured total leaves after the Wiedemann–Franz law. Only room temperature was compared.", "total_at_300_k_w_per_m_k": 8.05, "electrons_part_at_300_k_w_per_m_k": 7.41, "their_lorenz_number_v2_per_k2": 2.46e-08, "vibrations_part_at_300_k_w_per_m_k": 0.64, "total_by_temperature_w_per_m_k": {"100 K": 2.94, "150 K": 4.26, "200 K": 5.53, "250 K": 6.79, "300 K": 8.05, "400 K": 10.5, "500 K": 13.0, "600 K": 15.5}}, "thermopower": {"method": "The same Kubo–Greenwood sums, in r²SCAN without spin, by our plane-wave PAW DFT code.", "known_error": "It isn't converged in the mesh or the broadening, and halving or doubling that flipped its sign in about a third of 270 alloys. In three papers' nine glasses, eight of them based on Ca or Ga, its sign was right, and its root-mean-square error was 4 µV/K, against 6 for guessing zero. It didn't follow their changes with composition.", "at_300_k_microvolt_per_k": 3.1, "its_standard_error_over_the_cells": 0.5, "at_other_broadenings_microvolt_per_k": {"0.05 eV": 4.5, "0.2 eV": 2.0}}, "density_of_states": {"method": "Our sums over the same levels, in r²SCAN without spin, by our plane-wave PAW DFT code, each broadened by exp(−x²/s²) with s = 0.15 eV, and counting both spins.", "known_error": "It wasn't checked against measurements. A measured Sommerfeld coefficient is larger than the bare one, by the electrons' coupling to vibrations and spins.", "at_the_fermi_level_per_ev_and_atom": 1.3, "bare_sommerfeld_coefficient_mj_per_k2_and_mole_of_atoms": 3.1, "by_depth_below_the_fermi_level_per_ev_and_atom": {"0.5 eV": 1.86, "1 eV": 1.94, "1.5 eV": 1.84, "2 eV": 1.76, "2.5 eV": 1.69, "3 eV": 1.55, "3.5 eV": 1.25, "4 eV": 1.04, "4.5 eV": 0.93, "5 eV": 0.82, "5.5 eV": 0.7, "6 eV": 0.59, "6.5 eV": 0.43, "7 eV": 0.35, "7.5 eV": 0.28, "8 eV": 0.23}}, "thermodynamics": {"method": "Our harmonic sums over the modes of cells 1 and 2, in r²SCAN without spin, by our plane-wave PAW DFT code, at constant volume and with no part for electrons or spins.", "known_error": "They weren't checked against measurements. They leave out anharmonicity, expansion, the glass transition and the configurational entropy.", "heat_capacity_j_per_g_k": {"100 K": 0.156, "150 K": 0.202, "200 K": 0.226, "250 K": 0.239, "300 K": 0.246, "400 K": 0.255, "500 K": 0.259, "600 K": 0.261}, "vibrational_entropy_at_300_k_j_per_k_and_mole_of_atoms": 32.4, "zero_point_energy_mev_per_atom": 34.5}, "run_times": ["r²SCAN ground state and Kubo–Greenwood sums in our DFT code, 6 runs (97 to 103 atoms): 182 to 261 s each on 16 vCPUs (AMD EPYC).", "r²SCAN relaxation, perturbation theory and Allen–Feldman sums in our DFT code, 2 runs (97 to 103 atoms): 738 to 950 s each on 16 vCPUs (AMD EPYC)."]}